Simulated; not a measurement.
{"formula": "ScCrSi", "space_group": "Pnma", "property": "electric field gradients and quadrupole couplings", "method": {"name": "r²SCAN", "program": "dft", "known_error": "In our tests on 74 crystals, none a known magnet or with a U, 83 quadrupole couplings lay typically 10% from the measured ones, but small ones can be far off, and in four salts with nearly degenerate d orbitals Fe's Mössbauer splittings were mostly 1.6 to 3 times too large."}, "notes": ["The gradients are for atoms at rest. Vzz is the tensor's principal value of largest size. A coupling is the size of eQVzz/h, for the isotope's tabulated quadrupole moment Q (Stone, IAEA, INDC(NDS)-0833, 2021).", "The gradients are those of the magnetic state, whose order, uneven filling of the orbitals or slight distortion can give a site a gradient or an asymmetry that the structure's symmetry forbids. Where it makes a site's atoms differ, the largest is given. An NQR line leaves out the hyperfine field of that order, which would split it.", "The remaining notes are on the crystal's structure and ground state.", "r²SCAN puts the magnetic metals Cr, Fe and Co too low in energy beside many of their compounds, so one that has been made can seem unstable, most of all where that element is among its competing phases.", "r²SCAN can give a metal moments that are too large, or that the real one lacks, and can choose the wrong order.", "r²SCAN's large moments on Cr made several metals' volumes over 5% too large in our tests."], "caution": "Some of these results are doubtful; see the notes after them.", "structure": {"cell": {"a": 6.71, "b": 3.908, "c": 7.79}, "sites": [["Sc", "4c", 0.0356, 0.25, 0.1795], ["Cr", "4c", 0.1269, 0.25, 0.5556], ["Si", "4c", 0.2567, 0.25, 0.8704]], "relaxed_in": "r²SCAN", "starting_structure": "a calculated one from the Alexandria database"}, "values": {"sites": {"Sc": {"Vzz_1e21_V_per_m2": -0.68, "asymmetry": 0.21, "Vzz_axis": "at 64° to its shortest bond (to Si)", "isotope": "45Sc", "quadrupole_coupling_size_MHz": 3.62, "highest_NQR_line_MHz": 0.771}, "Cr": {"Vzz_1e21_V_per_m2": 0.75, "asymmetry": 0.54, "isotope": "53Cr", "quadrupole_coupling_size_MHz": 2.73, "highest_NQR_line_MHz": 1.43}, "Si": {"Vzz_1e21_V_per_m2": -0.66, "asymmetry": 0.81}}}, "ground_state": {"method": "r²SCAN", "program": "dft", "energy_above_hull_meV_per_atom": 20, "magnetic_order": "antiferromagnetic"}, "notes_on_the_results": {"notes": ["At Cr and Si, a coarser mesh of k-points may change the gradient by up to a quarter, or by 0.04 × 10²¹ V/m² where it is small.", "Where the asymmetry is near 1, Vzz's sign and axis say little.", "The remaining notes are on the crystal's structure and ground state.", "The crystal lies 20 meV per atom above another structure of this formula, one from our own calculations in space group P4/nmm."]}, "run_times": {"this_property": ["r²SCAN single point with electric field gradients, 2 runs (12 atoms, spin-polarised): 1.7 min (450 k-points) and 3.0 min (896 k-points) on 16 vCPUs (Intel Xeon)."]}}